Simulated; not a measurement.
{"formula": "Ti4Ni3Rh", "space_group": "R-3m", "property": "optical response and colour of a metal", "method": {"name": "r²SCAN", "program": "dft", "known_error": "In our tests on 21 metals, its reflectance near 633 nm missed the measured one by 4 percentage points in the median, but by 19 to 28 in copper, TiN and AuAl₂, and in an earlier test by 38 in VN."}, "notes": ["The spectrum is that of independent particles, without local fields or spin–orbit coupling. The free electrons' damping isn't calculated, but taken as 0.1 eV. The transitions between bands are smeared by 0.1 eV, and their lifetimes, which would smooth peaks and dips, are left out.", "A reflectance is a flat surface's at normal incidence, and the colour is that of its mirror reflection in daylight. They and ε are means over polarisations. The film is free-standing and has that mean ε, and the sunlight is AM1.5G. The sphere is far smaller than the wavelength, and a value for a range is a mean over photon energy. The dip is the lowest clear local minimum from 390 to 750 nm, and its place is only rough.", "These are the figures of the magnetic order that is given, and can change much with that order. The plasma energy and colour can be far off if the moments are false.", "The lowest plasmon is taken as the first energy at which ε₁ rises through zero with an ε₂ under 2, or under 5 if that zero is sharp. The strongest peak of energy loss can lie far higher. Over 8 eV ε₁ often grazes zero, so the plasmon can be many eV wide, and another zero could have counted. Its energy hasn't been tested against measurement.", "The remaining notes are on the crystal's structure and ground state.", "r²SCAN can give a metal moments that are too large, or that the real one lacks, and can choose the wrong order."], "caution": "The crystal's structure or ground state is in some doubt; see the notes after the results.", "structure": {"cell": {"a": 4.256, "c": 21.025}, "sites": [["Ti", "6c", 0, 0, 0.1198], ["Ti", "6c", 0, 0, 0.3698], ["Ni", "3a", 0, 0, 0], ["Ni", "6c", 0, 0, 0.2408], ["Rh", "3b", 0, 0, 0.5]], "relaxed_in": "r²SCAN", "starting_structure": "a calculated one from the Alexandria database"}, "values": {"unscreened_plasma_energy_of_free_electrons_eV": 3.45, "polarisation_of_plasmon_and_onset": "none, as they are those of the mean ε", "lowest_plasmon_eV": 14.72, "interband_onset_eV": null, "reflectance_percent": {"450 nm": 51, "550 nm": 41, "633 nm": 37, "650 nm": 38}, "permittivity_at_633_nm": {"ε1": 3.6, "ε2": 9.8}, "dip_in_reflectance": {"wavelength_nm": 620, "reflectance_percent": 36}, "interband_ε2": {"0.5 eV": 111, "0.75 eV": 63, "1 eV": 39, "1.25 eV": 25, "1.5 eV": 16, "2 eV": 9.8, "3 eV": 24, "5 eV": 11}, "colour_CIELAB": {"L*": 70, "a*": 0, "b*": -11, "C*": 11}, "sunlight_absorbed_by_an_opaque_piece_percent": 42, "daylight_through_a_10_nm_film_percent": 33, "width_of_hyperbolic_range_eV": 0.0, "absorption_of_a_small_sphere_in_water_um2_per_um3": {"400 to 700 nm": 11, "700 to 1350 nm": 6.9}, "mean_interband_ε2_from_800_to_2500_nm": 45}, "ground_state": {"method": "r²SCAN", "program": "dft", "energy_above_hull_meV_per_atom": 64, "magnetic_order": "ferromagnetic", "kind_of_order_is_decided_in_this_method": false}, "notes_on_the_results": {"notes": ["The free electrons' plasma energy is 3.45 eV (3.5 across c and 3.4 along c). The mean ε₁ first rises through zero at 1.84 eV, but with an ε₂ of 10 that is too damped to count as a plasmon. The lowest zero that is sharp, or has little loss, is the plasmon at 14.72 eV.", "Up to 8 eV, the mean ε₂ of the transitions between bands has a local peak of 24 at 3.0 eV. It is already over 1 at 0.3 eV, the lowest energy that is looked at, so no onset is given. A clear window, in which it stays under 1 just above the plasmon, is looked for only where the plasmon lies under 5 eV.", "At 633 nm, depending on the polarisation, it reflects 38% across c and 35% along c, a contrast of 2 points by the unrounded values.", "Between 0.5 and 5 eV, a small sphere of it in water absorbs with its most prominent peak at 1.81 eV, where its cross-section for each volume is 17 μm² per μm³ and ε is −1.0 + 11i for the polarisation that absorbs most. By 5 eV that cross-section has risen further, to 39. The sphere's plasmon needs ε₁ near −3.5 and a small ε₂.", "From 3.19 eV to 3.36 eV, ε₁ is negative for one polarisation and positive for another. But to count as hyperbolic it has to be larger in size than ε₂ in both, and no such range is 0.05 eV wide. Within that stretch it comes nearest at 3.25 eV, where ε is 1.6 + 22i across c and −1.6 + 23i along c.", "The remaining notes are on the crystal's structure and ground state.", "The magnetic order is undecided, since the lowest states are too close to rank with confidence."]}, "run_times": {"this_property": ["r²SCAN single point with independent-particle optics (8 atoms, 864 k-points, 136 bands, k·p interpolation between the k-points, spin-polarised): 3.9 min on 4 vCPUs (AMD EPYC)."]}}